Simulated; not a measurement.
{"subject": "Segregation of Cl in place of Ti to the coincidence interface of C54 TiSi2(001) with N-terminated wurtzite AlN(000-1)", "series": ["Guests in place of Ti at the coincidence interface of C54 TiSi2(001) with N-terminated wurtzite AlN(000-1), in which the guest changes", "Cl in place of Ti at the interfaces of TiSi2 (C54), in which the other material or the faces that meet changes"], "method": "Plane-wave PAW r²SCAN, at a cutoff of 510 eV, with no spin–orbit coupling, zero-point energy or entropy. The periodic cell has 153 sites and one guest for every 0.79 nm² of the interface, 9.5 Å from its images. Its size is fixed, and its second interface, whose atoms are held, is 15.0 Å away across the TiSi2. The learned potential PET-MAD proposed forms at the interface from 37 starts. r²SCAN relaxed 6 of those forms, mostly the likeliest to be lowest. The perfect crystal, in a cell of 96 sites, was searched likewise. Throughout, the perfect crystal included, the guest replaces one Ti atom. It may prefer another sort of site, which isn't compared here. A guest beside a vacancy wasn't tried, and a large one may lie lower there. Nor was it tried on the sites of the AlN or inside that, where it may lie lower. Relaxations ran to 0.015 eV/Å, looser than the program's default, on 6 k-points with a Gaussian smearing of 0.25 eV. Each energy is a single point on 28 k-points, at a smearing of 0.15 eV, with a search for lower electronic states, extrapolated to no smearing. In those the program solves a few k-points and interpolates to the rest, which isn't its default, and the search's trials take a coarser mesh. The other cells' meshes are about as dense. The other methods are such single points on r²SCAN's lowest structures, scaled to their own volume of TiSi2: PBEsol (480 eV, lengths × 0.996) and RPBE (480 eV, lengths × 1.0114). Neighbours are an element's atoms up to 1.25 times as far as its nearest. A segregation energy is a form's energy less that of the guest's lowest form in the perfect crystal, so a negative one means that the interface binds it. Whether the guest would dissolve or precipitate isn't tested.", "known_errors": "In our tests on 6 cases at interfaces, twice the area moved the lowest segregation energy by 0.04 eV on average (8% of the mean size, and at most 0.11 eV), and the change in the work of separation by 0.07 eV on average (8% of the mean size, and at most 0.18 eV). Harder searches on other potentials found a form over 0.05 eV lower, in the bulk or at the interface, in none of 20 random cases, and on the faces in 4 of 20. None of those tests had a compound wire or SiO2. ", "lab_check": "Too few measurements could be compared to pass or fail our segregation energies at interfaces. Against the only one, a loosely measured enthalpy at Al's interface with Al₂O₃, r²SCAN bound the guest too weakly, by 57% of the measured size.", "clean_interface": {"method": "r²SCAN", "surface_cells_of_wire_and_partner": [4, 9], "angle_between_their_shortest_lattice_vectors_deg": 0.1, "wire_strain_percent": 0, "partner_principal_strains_percent": [2.5, 1.9], "wire_thickness_A": 15.0, "partner_thickness_A": 10.2, "wire_atoms_in_a_full_layer": 12, "wire_atoms_added_at_the_interface": -3, "wires_outer_layers": [{"atoms": 9, "spacing_from_the_partners_first_layer_A": 1.87}], "pairs_across_the_interface": {"Si-Al": {"shortest_A": 2.66, "within_2.78_A": {"pairs_per_nm2": 6.4, "mean_A": 2.73}}, "Si-N": {"shortest_A": 1.81, "within_2.18_A": {"pairs_per_nm2": 7.6, "mean_A": 1.86}}, "Ti-Al": {"shortest_A": 2.98, "within_3.37_A": {"pairs_per_nm2": 11.4, "mean_A": 3.1}}, "Ti-N": {"shortest_A": 2.06, "within_2.77_A": {"pairs_per_nm2": 3.8, "mean_A": 2.1}}}, "work_of_separation_J_m2": 3.67, "parted_face": "The faces keep the interface's own arrangement or number of atoms, so they aren't both perfect.", "work_of_adhesion_against_a_perfect_face_J_m2": 3.33, "work_of_parting_one_layer_within_the_wire_J_m2": 2.98, "found_by": "learned potentials' searches over translations and the number of the wire's formula units, with the lowest forms relaxed in r²SCAN. The orientation and termination were chosen, and the interface was kept sharp.", "antisites": "Unlike atoms of the wire have changed places beside the clean interface, so some may lie on the other element's sites. Sites here are named by their atoms in the clean cell. So a guest or vacancy in such an atom's place is really on the other sublattice, and its binding includes that antisite's removal, while the other element in its place restores the crystal's order."}, "in_the_perfect_crystal": [{"form": "in place of Ti", "r²SCAN": {"site_without_the_guest": {"neighbours": "10 Si at a mean 2.67 Å and 4 Ti at a mean 3.19 Å", "Voronoi_volume_A3": 14.0}, "guest_off_that_site_A": 1.08, "guest_to_neighbours_A": {"Si": [2.23, 2.23], "Ti": [2.61, 2.61]}, "guest_Voronoi_volume_A3": 16.1, "largest_move_of_the_host_A": 0.53, "guest_Bader_charge_e": -0.97}}], "at_the_interface": [{"form": "in place of Ti, 1.1 Å from the plane", "such_places_per_nm2": 1.27, "r²SCAN": {"site_without_the_guest": {"neighbours": "1 N at a mean 2.11 Å, 6 Si at a mean 2.66 Å and 3 Ti at a mean 3.11 Å", "Voronoi_volume_A3": 14.4}, "guest_off_that_site_A": 1.25, "guest_to_neighbours_A": {"Ti": [2.45, 2.46], "Si": [2.53, 2.64, 2.91, 3.15], "Al": [2.65], "N": [2.78, 2.88, 3.14]}, "guest_Voronoi_volume_A3": 17.1, "largest_move_of_the_host_A": 1.18, "guest_Bader_charge_e": -0.8, "segregation_energy_eV": -3.04}}, {"form": "in place of Ti, 2.4 Å from the plane", "such_places_per_nm2": 1.27, "r²SCAN": {"site_without_the_guest": {"neighbours": "9 Si at a mean 2.69 Å and 4 Ti at a mean 3.26 Å", "Voronoi_volume_A3": 14.9}, "guest_off_that_site_A": 1.31, "guest_to_neighbours_A": {"Si": [2.12, 2.4]}, "guest_Voronoi_volume_A3": 19.3, "largest_move_of_the_host_A": 0.86, "guest_Bader_charge_e": -0.91, "segregation_energy_eV": -2.83}}, {"form": "in place of Ti, 2.5 Å from the plane (the roomiest site)", "such_places_per_nm2": 1.27, "r²SCAN": {"site_without_the_guest": {"neighbours": "9 Si at a mean 2.69 Å and 4 Ti at a mean 3.26 Å", "Voronoi_volume_A3": 14.9}, "guest_off_that_site_A": 1.29, "guest_to_neighbours_A": {"Si": [2.11, 2.38]}, "guest_Voronoi_volume_A3": 19.0, "largest_move_of_the_host_A": 0.83, "guest_Bader_charge_e": -0.92, "segregation_energy_eV": -2.67}}, {"form": "in place of Ti, 1.6 Å from the plane", "such_places_per_nm2": 1.27, "r²SCAN": {"site_without_the_guest": {"neighbours": "10 Si at a mean 2.72 Å and 3 Ti at a mean 3.10 Å", "Voronoi_volume_A3": 14.9}, "guest_off_that_site_A": 1.47, "guest_to_neighbours_A": {"Si": [2.3, 2.38], "Ti": [2.4], "N": [2.94, 3.03, 3.52], "Al": [3.1]}, "guest_Voronoi_volume_A3": 18.3, "largest_move_of_the_host_A": 0.49, "guest_Bader_charge_e": -0.85, "segregation_energy_eV": -2.59}}, {"form": "in place of Ti, 0.9 Å from the plane", "such_places_per_nm2": 1.27, "r²SCAN": {"site_without_the_guest": {"neighbours": "1 N at a mean 2.12 Å, 6 Si at a mean 2.67 Å and 4 Ti at a mean 3.24 Å", "Voronoi_volume_A3": 14.7}, "guest_off_that_site_A": 1.05, "guest_to_neighbours_A": {"Si": [2.41, 2.58, 2.88], "Ti": [2.42], "N": [2.7, 2.85, 2.98], "Al": [2.86, 3.03, 3.4]}, "guest_Voronoi_volume_A3": 17.4, "largest_move_of_the_host_A": 0.51, "guest_Bader_charge_e": -0.79, "segregation_energy_eV": -2.51}}, {"form": "in place of Ti, 0.9 Å from the plane (the tightest site)", "such_places_per_nm2": 1.27, "r²SCAN": {"site_without_the_guest": {"neighbours": "1 N at a mean 2.06 Å and 6 Si at a mean 2.72 Å", "Voronoi_volume_A3": 14.4}, "guest_off_that_site_A": 1.31, "guest_to_neighbours_A": {"Ti": [2.42, 2.52], "Al": [2.45], "Si": [2.68, 2.69, 3.01, 3.2, 3.27], "N": [2.73, 2.88, 2.91]}, "guest_Voronoi_volume_A3": 17.0, "largest_move_of_the_host_A": 0.97, "guest_Bader_charge_e": -0.81, "segregation_energy_eV": -2.49}}], "lowest_form": {"segregation_energy_eV": {"r²SCAN": -3.04, "PBEsol": -3.05, "RPBE": -2.9}, "agreement": "The methods agree on the sign. In r²SCAN, PBEsol and RPBE the interface binds the guest. They span 0.15 eV, or 5% of the largest."}, "cohesion": {"method": "The cell is parted between its two materials by 13 Å of vacuum, with a dipole correction, and relaxed. The change in the work of separation is the guest's energy on the faces less that in its lowest form at the interface (Rice and Wang's measure), so a positive one strengthens it and a negative one embrittles it. This is ideal brittle parting, with no plasticity, and it matters only as far as the guest gathers there. r²SCAN relaxed 3 of the potential's forms on the faces. The two materials stay joined at the cell's second interface.", "lab_check": "This sort missed its lab check, of the sign of a guest's effect on adhesion. With the guest in the lowest form that counted on either face, r²SCAN (in some cases r²SCAN+rVV10) had the right sign in 12 of 13 cases where it lowers a measured adhesion, and in 6 of 11 where it raises one (3 of 11 before we found values on oxides' faces unsound, and stopped counting them). With the guest kept on the wire's face those were 9 of 13 and 9 of 11. Most of the measurements are loose, and a bare face can be far more reactive than a real one.", "doubts": ["Some of these results are doubtful; see the notes after them."], "with_the_guest_on_the_face_of_the_wire": {"form": "1.4 Å beyond the outermost plane of the face of TiSi2, with one Ti site left empty 3.0 Å away", "r²SCAN": {"site_without_the_guest": {"neighbours": "6 Si at a mean 2.58 Å and 4 Ti at a mean 3.08 Å"}, "guest_off_that_site_A": 2.97, "guest_to_neighbours_A": {"Ti": [2.24]}, "largest_move_of_the_host_A": 2.19, "guest_Bader_charge_e": -0.62, "change_in_work_function_eV": 0.7, "segregation_energy_eV": -7.48}}, "with_the_guest_on_the_face_of_the_other_material": "No form there counted, so there's no value, though that parting may be the easier one.", "notes_on_the_results": {"doubts": ["A form that counts on the faces moves three or more of the host's atoms by over 0.6 Å in this narrow cell, so its energy may depend on the coverage. ", "In r²SCAN, PBEsol and RPBE, on the faces, the cell without the guest is magnetic, and the guest can change its moments.", "The clean TiSi2 parts more easily within itself, so this isn't where the joint would break, and its own atoms may also gain by staying on the other face.", "So its faces are metastable, and the value of a guest that disturbs them is unsure by up to about 1.1 eV."]}}, "structure": {"about": "The lowest form at the interface, relaxed in r²SCAN, in Å, from the guest outwards. The interface is normal to z.", "cell": [[9.515, 0.0, 0.0], [4.715, 8.265, 0.0], [1.303, 1.547, 25.13]], "atoms": "Cl 0.00 0.00 0.00; Ti 1.99 1.43 0.05; Ti -0.32 1.61 -1.82; Si -1.96 1.57 0.22; Si -0.24 -1.55 -2.12; Al 0.23 0.52 2.59; N 0.26 -1.31 2.44; N -1.43 1.49 2.00; Si 2.03 0.04 -2.09; N 1.83 1.42 2.11; Si -2.78 -1.48 0.15; Si 3.12 -0.93 0.09; Si -2.80 0.19 -1.86; Al -1.29 -2.23 2.63; N -2.93 -1.29 1.92; Ti 2.05 -2.66 -1.85; Si 0.75 3.77 0.08; Al 1.84 -2.18 2.59; Al -2.96 0.54 2.61; Si 2.10 2.89 -2.01; N 3.44 -1.30 1.90; Si 0.84 0.81 -4.07; Ti -2.70 -2.71 -1.90; Al 3.39 0.52 2.59; Ti -1.53 -0.59 -4.04; Al -1.35 3.32 2.55; Si -2.66 2.94 -1.98; Al 1.83 3.26 2.55; N 0.24 0.59 4.50; N 0.23 4.18 1.88; Si -0.27 -4.12 -2.10; Si 0.93 -2.00 -4.18; Si -1.57 2.13 -4.07; Ti 4.34 1.44 -1.95; Al 0.28 -1.29 4.88; Ti 3.38 3.98 0.07; N -1.38 -2.23 4.53; Ti 3.28 -0.60 -4.10; N -2.92 0.52 4.48; N 1.93 -2.23 4.50; Al -1.32 1.46 5.03; Si 5.14 1.90 0.36; Ti 0.82 3.56 -4.09; Si -5.01 -1.36 -1.80; Si -1.49 -3.33 -4.13; Al 1.84 1.45 5.04; N 4.98 1.48 2.13; Al -4.53 -2.26 2.48; Si 3.20 2.16 -4.11; N 3.43 0.51 4.49; Si -3.86 0.83 -4.09; N -1.33 3.30 4.45; N 3.40 4.24 2.12; N 1.82 3.28 4.47; Al -2.92 -1.32 5.05; Si -3.92 -1.99 -4.06; Al 3.46 -1.31 5.07; Ti 0.81 -0.56 -6.24; Si -1.53 0.80 -6.23; Al 4.97 3.35 2.64; Al 0.26 4.22 5.01; Si 0.77 2.16 -6.22; N -4.49 -2.22 4.39; Si -1.59 -1.96 -6.22; Si -5.13 -3.94 -1.96; N 0.31 -1.29 6.92; Si 3.22 0.80 -6.24; Si 0.86 -3.33 -6.26; N -1.30 1.46 6.92; Al 5.01 1.45 5.03; Si 3.18 -1.98 -6.24; Ti -1.58 3.54 -6.21; N 1.87 1.45 6.96; Al 3.39 4.21 5.03; Ti -3.94 -0.59 -6.23; Si 6.16 4.12 0.26; N 5.02 3.30 4.52; Al 0.28 0.53 7.51; N -2.90 -1.31 6.93; Ti 5.63 3.54 -4.16; Ti 3.18 3.54 -6.25; Al -1.28 -2.21 7.46; N 3.47 -1.30 6.98; Al -2.89 0.53 7.43; Si -3.88 -3.31 -6.23; Al 1.88 -2.21 7.53; N 6.59 4.24 2.04; N 0.27 4.23 6.91; Si -6.23 -3.29 -4.09; Al -1.31 3.30 7.43; Al 3.46 0.54 7.54; Si -0.43 0.08 -8.36; Al 1.86 3.30 7.47; Si 5.53 2.12 -6.26; Si 2.02 -1.24 -8.33; N 5.03 1.45 6.92; Ti 1.97 1.49 -8.35; Ti -0.38 -2.66 -8.35; N 3.43 4.21 6.92; Si -0.37 2.87 -8.36; Si -2.73 -1.25 -8.39; Ti -2.77 1.46 -8.38; Al -4.46 -2.22 7.53; Al 6.62 4.23 5.04; Si 4.33 0.10 -8.39; Si 1.99 -4.10 -8.33; N 0.30 0.55 9.50; Al 5.03 3.30 7.41; Si -2.79 -4.05 -8.36; N -1.27 -2.23 9.38; N -2.87 0.52 9.29; Si 4.39 2.83 -8.40; N -1.29 3.29 9.29; N 1.90 -2.24 9.52; N 1.88 3.31 9.37; N 3.49 0.55 9.50; Al 0.29 -1.31 10.05; Al -1.36 1.50 9.94; Ti -5.14 -2.65 -8.36; Al 1.90 1.51 10.03; Al -2.84 -1.27 9.95; N 6.62 4.23 6.92; Si -0.43 -1.27 -10.47; Ti -0.45 1.48 -10.51; Si 1.92 0.08 -10.46; N -4.44 -2.23 9.42; Al 3.52 -1.30 10.09; Al 0.28 4.18 9.94; Ti 1.96 -2.66 -10.38; Si -2.88 0.08 -10.56; N 5.04 3.30 9.27; Si 1.97 2.87 -10.51; Ti -2.82 -2.66 -10.52; Si -0.45 -4.05 -10.47; Si -2.79 2.87 -10.52; Al 5.16 1.52 9.92; Al 3.50 4.20 9.90; Ti 4.32 1.47 -10.62; Si -5.13 -1.26 -10.52; Si -5.22 -4.05 -10.48; Ti -0.30 0.92 12.49; Al 6.64 4.10 9.93; Si -0.19 -1.72 12.53; Si 0.79 -2.00 -12.47; Si -2.78 2.36 12.13; Si -2.80 -0.53 12.41; Si 2.03 2.19 12.52; Si -0.30 3.75 12.41; Ti 2.04 -3.14 12.54; Ti -2.72 -3.17 12.55; Ti 4.37 0.93 12.55; Si 4.21 3.73 12.42; Si -5.19 -1.74 12.55"}, "run_times": ["relaxations with the learned potential PET-MAD, which propose the guest's sites, 3 runs (96 to 153 atoms): 149 to 256 s each on 16 vCPUs (AMD EPYC, Intel Xeon).", "r²SCAN relaxation, 24 runs (96 to 153 atoms): 71 to 645 s each on 8 vCPUs (AMD EPYC, AMD EPYC 9755, Intel Xeon).", "r²SCAN single point, with a search for lower electronic states, in the DFT code, 2 runs (96 atoms): 318 to 721 s each on 8 vCPUs (AMD EPYC, Intel Xeon).", "PBEsol stresses of the perfect crystal, for its lattice, in the DFT code (6 atoms): 76 s on 16 vCPUs (AMD EPYC).", "PBEsol single point, with a search for lower electronic states, in the DFT code, 2 runs (96 atoms): 182 to 323 s each on 8 vCPUs (AMD EPYC, Intel Xeon).", "RPBE stresses of the perfect crystal, for its lattice, in the DFT code (6 atoms): 59 s on 16 vCPUs (AMD EPYC).", "RPBE single point, with a search for lower electronic states, in the DFT code, 2 runs (96 atoms): 148 to 160 s each on 8 vCPUs (AMD EPYC).", "r²SCAN single point, with a search for lower electronic states, in the DFT code, 5 runs (153 atoms): 48 to 145 s each on one H100.", "r²SCAN single point, with a search for lower electronic states, in the DFT code, 6 runs (153 atoms): 487 to 2,823 s each on 16 vCPUs (AMD EPYC, AMD EPYC 9755, Intel Xeon).", "PBEsol single point, with a search for lower electronic states, in the DFT code (153 atoms): 328 s on 16 vCPUs (Intel Xeon 6975P-C).", "PBEsol single point, with a search for lower electronic states, in the DFT code, 5 runs (153 atoms): 33 to 146 s each on one H100.", "RPBE single point, with a search for lower electronic states, in the DFT code (153 atoms): 304 s on 16 vCPUs (AMD EPYC 9755).", "RPBE single point, with a search for lower electronic states, in the DFT code, 5 runs (153 atoms): 29 to 70 s each on one H100.", "r²SCAN relaxation (153 atoms): 38 s on one H100.", "r²SCAN relaxation, 6 runs (153 atoms): 1,195 to 5,967 s each on 16 vCPUs (AMD EPYC, Intel Xeon)."]}